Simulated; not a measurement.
{"formula": "K4Tl3MnO8", "space_group": "C2/m", "property": "band gap", "method": {"name": "HSE06, without phonons or spin–orbit coupling", "program": "dft", "known_error": "In our tests on 44 magnetic insulators of 3d metals, HSE06 missed the measured gap, mostly an edge of absorption, by 0.7 eV on average, and was usually too wide."}, "notes": ["HSE06 can hold up moments and open a false gap in a compound that is really a metal, as many with one d electron or a mixed valence are.", "HSE06 with spin–orbit coupling isn't set up here for magnets.", "Spin–orbit coupling, which is left out, may change this gap.", "The remaining notes are on the crystal's structure and ground state.", "r²SCAN can choose the wrong magnetic order, or give one to a crystal that really has none."], "caution": "The crystal's structure or ground state is in some doubt; see the notes after the results.", "values": {"band_gap_eV": 1.92, "gap_type": null, "least_direct_gap_eV": null, "band_gap_with_spin_orbit_eV": null}, "structure": {"cell": {"a": 11.483, "b": 6.892, "c": 7.232, "beta": 122.95}, "sites": [["K", "2a", 0, 0, 0], ["K", "2b", 0, 0.5, 0], ["K", "4e", 0.25, 0.25, 0], ["Tl", "2c", 0, 0, 0.5], ["Tl", "4f", 0.25, 0.25, 0.5], ["Mn", "2d", 0, 0.5, 0.5], ["O", "4i", 0.2319, 0, 0.6984], ["O", "4i", 0.3004, 0, 0.3202], ["O", "8j", 0.0194, 0.2601, 0.3098]], "relaxed_in": "r²SCAN", "starting_structure": "a calculated one from the Alexandria database"}, "ground_state": {"method": "r²SCAN", "program": "dft", "energy_above_hull_meV_per_atom": 109, "band_gap_eV": 0.56, "band_gap_with_spin_orbit_eV": 0.57, "magnetic_order": "antiferromagnetic", "kind_of_order_is_decided_in_this_method": false}, "notes_on_the_results": {"notes": ["Whether the gap is direct is left open, since the calculated cell, of 32 atoms, is nearly 8 copies of a smaller one, whose bands it folds together.", "The remaining notes are on the crystal's structure and ground state.", "The magnetic order is undecided, since the lowest states are too close to rank with confidence.", "The gap depends on the order: in r²SCAN and on the same k-points, another state, with a net moment of 4.0 μB per formula unit, has a gap that is 0.21 eV narrower."]}, "run_times": {"this_property": ["HSE06 single point with band energies (32 atoms, 18 k-points, bands at 6 k-points, spin-polarised): 1.8 min on 16 vCPUs (Intel Xeon)."]}}